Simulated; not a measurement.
{"formula": "YOF", "space_group": "R-3m", "property": "pair of antisites", "of": {"defect": "F and O on each other's sites", "charge": 0}, "method": {"name": "r²SCAN supercell, relaxed in a fixed cell", "program": "dft", "known_error": "It wasn't checked against measurement; in seven tests a larger cell changed it by up to 0.34 eV, and may change it by more where the two atoms aren't neighbours or leave their sites."}, "notes": ["Two nearby atoms of unlike elements, from among F and O, were exchanged in a supercell of 66 atoms that repeats every 10.0 Å, and all atoms were relaxed in the fixed cell.", "Only the neutral defect was calculated, though in a crystal with a gap a charged one may cost less.", "The remaining notes are on the crystal's structure and ground state.", "The gap in r²SCAN is typically 20 to 30% too narrow, by our tests."], "caution": "Some of these results are doubtful; see the notes after them.", "values": {"energy_to_exchange_two_nearby_atoms_eV": 0.55}, "structure": {"cell": {"a": 3.797, "c": 18.904}, "sites": [["Y", "6c", 0, 0, 0.2415], ["O", "6c", 0, 0, 0.1213], ["F", "6c", 0, 0, 0.3695]], "relaxed_in": "r²SCAN", "starting_structure": "a measured one from the Crystallography Open Database"}, "ground_state": {"method": "r²SCAN", "program": "dft", "energy_above_hull_meV_per_atom": 0, "magnetic_order": "none"}, "notes_on_the_results": {"notes": ["The pair is F–O (2.72 Å), whose exchange takes 0.55 eV.", "The mean distance to the atoms that were nearest to each site goes from 2.50 to 2.48 Å with O on F's site and from 2.26 to 2.37 Å with F on O's site.", "The crystal's gap in r²SCAN is 5.49 eV, and the swap leaves no level deep in it, and no free electrons or holes.", "A learned potential (PET-OMat) gave DFT its first guess, and found no other low minimum by pushing the atoms around this pair, leaving aside any in which it goes back. The relaxation kept any symmetry that the pair has, which may be all that stops its atoms from going back."]}, "run_times": {"this_property": ["The learned potential PET-OMat, relaxations of a supercell with an antisite pair (66 atoms, 1 defect position): 30 s on 16 vCPUs (Intel Xeon).", "r²SCAN relaxation in a fixed cell, 2 runs (66 atoms, 8 k-points, 4 steps): 1.9 to 2.8 min each on 16 vCPUs.", "r²SCAN single point, 3 runs (66 atoms): from 30 s (3×3×3 k-mesh) to 2.1 min (8 k-points, spin-polarised) on 16 vCPUs (AMD EPYC), summing to 3.2 min.", "r²SCAN single point, 2 runs (6 atoms): 8 s (88 k-points) and 15 s (297 k-points) on 4 vCPUs (AMD EPYC).", "Together these used 2.3 vCPU-hours.", "Its runs, timed or not, include those on the perfect crystal."]}}